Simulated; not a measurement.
{"formula": "Cs2LiSbBr6", "space_group": "Fm-3m", "property": "band gap", "method": {"name": "HSE06, without phonons or spin–orbit coupling, but for the values that name the coupling", "program": "dft", "known_error": "In our tests on 31 oxides and halides of Zn, Cd, Ga, In, Ge, Sn or Sb, HSE06's gap was nearly always narrower than the measured one, by 0.55 eV on average."}, "notes": ["The change that spin–orbit coupling makes to the gap is from HSE06 made self-consistent with it."], "structure": {"cell": {"a": 10.984}, "sites": [["Cs", "8c", 0.25, 0.25, 0.25], ["Li", "4a", 0, 0, 0], ["Sb", "4b", 0.5, 0.5, 0.5], ["Br", "24e", 0.2463, 0, 0]], "relaxed_in": "r²SCAN+rVV10", "starting_structure": "a calculated one from the Materials Project"}, "values": {"band_gap_eV": 2.99, "gap_type": "indirect", "valence_top_at": "X", "conduction_bottom_at": "L", "least_direct_gap_eV": 3.47, "least_direct_gap_at": "L", "band_gap_with_spin_orbit_eV": 2.91, "least_direct_gap_with_spin_orbit_eV": 3.37}, "ground_state": {"method": "r²SCAN+rVV10", "program": "dft", "energy_above_hull_meV_per_atom": 8, "band_gap_eV": 2.6, "band_gap_with_spin_orbit_eV": 2.53, "magnetic_order": "none"}, "run_times": {"this_property": ["HSE06 single point with band energies, 3 runs (10 atoms): from 6 s (3×3×3 k-mesh, bands at 1 k-point) to 9 s (3×3×3 k-mesh, bands at 3 k-points) on 16 vCPUs (AMD EPYC), summing to 21 s.", "HSE06+SOC single point with band energies (10 atoms, 16 k-points, bands at 1 k-point): 53 s on 16 vCPUs (Intel Xeon).", "Together these used 20 vCPU-minutes."]}}